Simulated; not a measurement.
{"formula": "KVS3", "space_group": "P2_1/m", "property": "electric field gradients and quadrupole couplings", "method": {"name": "r²SCAN+rVV10", "program": "dft", "known_error": "In our tests on 74 crystals, 83 quadrupole couplings of various elements lay typically 10% from the measured ones, and within 25% four times in five, though small ones can be far off."}, "notes": ["The gradients are for atoms at rest. Vzz is the tensor's principal value of largest size. A coupling is the size of eQVzz/h, for the isotope's tabulated quadrupole moment Q (Stone, IAEA, INDC(NDS)-0833, 2021). A site's number counts its element's sites in the structure's order."], "caution": "Some of these results are doubtful; see the notes after them.", "structure": {"cell": {"a": 6.19, "b": 6.184, "c": 6.651, "beta": 109.68}, "sites": [["K", "2e", 0.2063, 0.25, 0.3167], ["V", "2e", 0.5731, 0.25, 0.9484], ["S", "2e", 0.8462, 0.25, 0.8349], ["S", "4f", 0.3319, 0.509, 0.7614]], "relaxed_in": "r²SCAN+rVV10", "starting_structure": "a calculated one from the Alexandria database"}, "values": {"sites": {"K": {"Vzz_1e21_V_per_m2": 0.92, "asymmetry": 0.76, "isotope": "39K", "quadrupole_coupling_size_MHz": 1.34, "highest_NQR_line_MHz": 0.731}, "V": {"Vzz_1e21_V_per_m2": -1.37, "asymmetry": 0.98, "isotope": "51V", "quadrupole_coupling_size_MHz": 1.73, "highest_NQR_line_MHz": 0.332}, "S1": {"Vzz_1e21_V_per_m2": -0.82, "asymmetry": 0.23, "isotope": "33S", "quadrupole_coupling_size_MHz": 1.37, "highest_NQR_line_MHz": 0.692}, "S2": {"Vzz_1e21_V_per_m2": -6.36, "asymmetry": 0.96, "isotope": "33S", "quadrupole_coupling_size_MHz": 10.7, "highest_NQR_line_MHz": 6.1}}}, "ground_state": {"method": "r²SCAN+rVV10", "program": "dft", "energy_above_hull_meV_per_atom": 66, "magnetic_order": "none"}, "notes_on_the_results": {"notes": ["By Löwdin's projections, V's d orbitals hold 3.70 electrons, and dxy + dx²−y² − (dxz + dyz)/2 − dz² is +0.05, with z along the axis of Vzz. These counts move charge from anions to cations, so they compare only between sites with like neighbours, and to about 0.03 electron. A positive imbalance makes Vzz more positive, but uneven p orbitals, which aren't counted, often outweigh it.", "At K, S1 and S2, a coarser mesh of k-points may change the gradient by up to a quarter, or by 0.04 × 10²¹ V/m² where it is small.", "Where the asymmetry is near 1, Vzz's sign and axis say little.", "The remaining notes are on the crystal's structure and ground state.", "The ground state's bands, in r²SCAN+rVV10, touch or overlap only slightly, and that functional can close a real gap."]}, "run_times": {"this_property": ["r²SCAN+rVV10 single point with electric field gradients, 2 runs (10 atoms): 30 s (840 k-points) and 43 s (1,694 k-points) on 16 vCPUs (Intel Xeon).", "r²SCAN+rVV10 single point (10 atoms, 352 k-points): 22 s on 16 vCPUs (Intel Xeon).", "Together these used 25 vCPU-minutes."]}}